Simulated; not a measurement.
{"property": "migration barrier, by several methods", "host": "Si3N4", "host_structure": "β-phase", "defect": "interstitial Br", "charge": -1, "unpaired_electrons": 0, "definition": "The highest point of the lowest path that was found on which the guest can travel without end in at least one direction, counted from the defect's lowest form (a form is a relaxed local minimum), at a fixed charge and spin. As for diffusion in equilibrium, the path needn't pass through that form, though a guest that starts there has to get out of it first. The guest may take a host atom's site while that atom stays beside it (within 3.3 Å for the lowest form, unless the path has a lower one, and about 4.3 Å on the way, or 0.3 Å more in the larger cell). It leaves out the energy to form the defect, and any trapping at others. That path is r²SCAN's, for travel along [0 0 1]. A rough first look in r²SCAN tried the charges +1 and −1. This one was taken as the lowest of those over part of the gap. It needn't be the stable one at a given Fermi level.", "in_every_method": "The structures are r²SCAN's, in fixed supercells on the host's r²SCAN lattice, and the other methods' values are at those. A method shares the doubts of those that it builds on. There is no zero-point, thermal or spin–orbit term, and the two functionals have no added dispersion term. The values are for supercells with no spin polarisation, and a state with opposite moments on two parts of the defect can be lower. A charged cell has a uniform background, and no correction, which would nearly cancel in a barrier.", "check_against_measurements": "Only the two functionals were set against measurements of anything like this defect. The search can miss a lower form or path, which no later method would mend, and a measured barrier can include trapping or be along a harder direction.", "methods": [{"method": "r²SCAN", "program": "dft", "how": "Plane-wave PAW DFT, on the host's r²SCAN lattice, with the supercell fixed and all atoms free. Forms were relaxed from many starts and joined by climbing-image elastic bands, in r²SCAN at 420 eV, in 126 sites with one mean-value k-point. The search then went on from its low forms and hops in 280 sites with the Γ point. In all it took 46 relaxations and 9 bands in r²SCAN. r²SCAN's barrier is from single points on the deciding structures, at 520 eV with one mean-value k-point. Those runs were made earlier, and aren't among the times below.", "known_error": "It missed 10 loosely measured barriers of interstitials, most in nitrides, by 0.43 eV on average (at worst 1.15 too low).", "barrier_eV": 0.03}, {"method": "HSE06", "program": "dft", "how": "r²SCAN's value, plus the change from r²SCAN to HSE06 in self-consistent single points, in 126 sites at 520 eV with one mean-value k-point.", "known_error": "With its own structures it did about as well as r²SCAN on those.", "barrier_eV": 0.02}, {"method": "RPA+ on r²SCAN's orbitals", "program": "dft", "how": "r²SCAN's value, plus the change from r²SCAN to exact exchange with random-phase correlation and a local short-range correction, evaluated once on r²SCAN's orbitals. That is for the whole cell of 126 sites at 500 eV, without the cores' correlation, at the one k-point (½, ½, 0).", "known_error": "It wasn't checked on this sort of defect, and was no nearer than r²SCAN to other guests' measured barriers. Another k-point moved its change by up to 0.24 eV in a test with a small gap, and by 0.03 or less in four others.", "doubts": ["Some of these results are doubtful; see the notes after them."], "barrier_eV": 0.01, "each_run_with_its_scf": ["23.9 minutes on 32 vCPUs, with 25 GiB", "22.9 minutes on 32 vCPUs, with 24 GiB"], "notes_on_the_results": {"doubts": ["In this method r²SCAN's two structures are level within 0.03 eV, so they probably aren't its own minimum and saddle, and its own barrier may be higher."]}}, {"method": "RPA+ on HSE06's orbitals", "program": "dft", "how": "HSE06's value, plus the change from HSE06 to exact exchange with random-phase correlation and a local short-range correction, evaluated once on HSE06's orbitals. That is for the whole cell of 126 sites at 500 eV, without the cores' correlation, at the one k-point (½, ½, 0).", "known_error": "It wasn't checked on this sort of defect, and was no nearer than r²SCAN to other guests' measured barriers. Other k-points moved its change by up to 0.05 eV in five hops in Si and Ge.", "doubts": ["Some of these results are doubtful; see the notes after them."], "barrier_eV": 0.01, "each_run_with_its_scf": ["36.3 minutes on 32 vCPUs, with 32 GiB", "27.1 minutes on 32 vCPUs, with 32 GiB"], "notes_on_the_results": {"doubts": ["In this method r²SCAN's two structures are level within 0.03 eV, so they probably aren't its own minimum and saddle, and its own barrier may be higher."]}}, {"method": "CCSD(T) embedded in RPA+", "program": "dft", "how": "The value in RPA+ on HSE06's orbitals, plus the change when coupled cluster with singles, doubles and perturbative triples replaces it for 80 electrons on and around 1 Br, 6 Si and 9 N, in the same cell and at the same k-point. It keeps about 8 to 11 virtual natural orbitals for each occupied one, with an MP2 correction for more. The rest of the crystal stays in RPA+.", "known_error": "It wasn't checked on this sort of defect, and was no nearer than r²SCAN to other guests' measured barriers. A larger region or more virtual orbitals moved it by up to 0.03 eV in five simple closed-shell hops.", "doubts": ["Some of these results are doubtful; see the notes after them."], "barrier_eV": 0.02, "each_run_with_its_scf_and_rpa": ["102.4 minutes on 60 vCPUs, with 52 GiB", "111.2 minutes on 60 vCPUs, with 52 GiB"], "notes_on_the_results": {"doubts": ["In this method r²SCAN's two structures are level within 0.03 eV, so they probably aren't its own minimum and saddle, and its own barrier may be higher."]}}], "warnings_in_those_runs": {"correlation_precision": "With these settings, the correlated method runs partly below double precision."}, "structures": {"about": "r²SCAN's places in the smaller cell, in Å, of the atoms near the change, at the minimum and then at the saddle, where like atoms are paired by nearness. The saddle needn't lie beside the minimum, so the arrows needn't show a single hop, and an atom's periodic image may be nearer to the guest than the place that is shown. A star marks CCSD(T)'s region.", "unit_cell_ang": [[7.605, 0.0, 0.0], [-3.803, 6.587, 0.0], [0.0, 0.0, 2.906]], "supercell_ang": [[0.0, 0.0, 8.717], [0.0, 13.173, 0.0], [-11.408, -6.587, 0.0]], "atoms": ["Br* 0.00 0.00 0.00 → 0.00 0.00 -0.70", "Si* -2.19 -1.50 0.02 → -2.23 -1.53 0.01", "Si* 2.40 -1.14 0.02 → 2.44 -1.17 0.01", "Si* -0.21 2.65 0.02 → -0.21 2.69 0.01", "N* 1.15 -2.41 0.02 → 1.15 -2.38 0.04", "N* -2.66 0.21 0.02 → -2.64 0.20 0.04", "N* 1.52 2.20 0.02 → 1.49 2.18 0.04", "N* -1.10 2.27 -1.45 → -1.15 2.38 -1.45", "N* -1.42 -2.09 -1.45 → -1.49 -2.18 -1.45", "N* 2.52 -0.18 -1.45 → 2.64 -0.20 -1.45", "Si* 2.25 1.55 -1.43 → 2.23 1.53 -1.42", "Si* 0.22 -2.73 -1.43 → 0.21 -2.69 -1.42", "Si* -2.47 1.17 -1.43 → -2.44 1.17 -1.42", "N* -1.41 -2.08 1.49 → -1.36 -1.98 1.46", "N* -1.10 2.27 1.49 → -1.03 2.17 1.46", "N* 2.51 -0.18 1.49 → 2.40 -0.19 1.46", "Si 0.22 -2.73 1.47 → 0.23 -2.71 1.47", "Si -2.47 1.17 1.47 → -2.46 1.16 1.47", "Si 2.25 1.55 1.47 → 2.23 1.55 1.47", "N 1.37 1.97 -2.87 → 1.36 1.98 -2.87", "N 1.02 -2.16 -2.87 → 1.03 -2.17 -2.87", "N -2.38 0.20 -2.87 → -2.40 0.19 -2.87"]}, "run_times": ["r²SCAN single point, in the DFT code, 2 runs (127 atoms): 9 to 10 s each on 16 vCPUs (AMD EPYC).", "HSE06 single point, in the DFT code, 2 runs (127 atoms): 34 to 49 s each on 16 vCPUs (AMD EPYC).", "RPA+ single point on r²SCAN's orbitals, in the DFT code, 2 runs (127 atoms): 1,373 to 1,434 s each on 32 vCPUs (AMD EPYC).", "RPA+ single point on HSE06's orbitals, in the DFT code, 2 runs (127 atoms): 1,627 to 2,178 s each on 32 vCPUs (AMD EPYC).", "CCSD(T) within RPA+ single point on HSE06's orbitals, in the DFT code, 2 runs (127 atoms): 6,143 to 6,675 s each on 60 vCPUs (Intel Xeon)."]}